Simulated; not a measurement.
{"formula": "Mo4O4(PO4)5", "space_group": "Cc", "property": "electric field gradients and quadrupole couplings", "method": {"name": "r²SCAN+U (U = 2.7 eV on Mo)", "program": "dft", "known_error": "In our tests on 74 crystals, none a known magnet or with a U, 83 quadrupole couplings lay typically 10% from the measured ones, but small ones can be far off, and in four salts with nearly degenerate d orbitals Fe's Mössbauer splittings were mostly 1.6 to 3 times too large."}, "notes": ["The gradients are for atoms at rest. Vzz is the tensor's principal value of largest size. A coupling is the size of eQVzz/h, for the isotope's tabulated quadrupole moment Q (Stone, IAEA, INDC(NDS)-0833, 2021). A site's number counts its element's sites in the structure's order.", "The gradients are those of the magnetic state, whose order, uneven filling of the orbitals or slight distortion can give a site a gradient or an asymmetry that the structure's symmetry forbids. Where it makes a site's atoms differ, the largest is given. An NQR line leaves out the hyperfine field of that order, which would split it.", "The remaining notes are on the crystal's structure and ground state.", "The gap in r²SCAN+U may be too narrow, but a U on Mo or W can also open a gap in a crystal that is really a metal.", "r²SCAN+U can choose the wrong magnetic order, or give one to a crystal that really has none.", "A U can give moments to a compound with one d electron that really has none, as it does the metal SrVO₃, and VO₂, whose ions really pair."], "caution": "Some of these results are doubtful; see the notes after them.", "values": {"sites": {"Mo1": {"Vzz_1e21_V_per_m2": -6.27, "asymmetry": 0.28, "isotope": "95Mo", "quadrupole_coupling_size_MHz": 3.34, "highest_NQR_line_MHz": 0.986}, "Mo2": {"Vzz_1e21_V_per_m2": -14.7, "asymmetry": 0.34, "isotope": "95Mo", "quadrupole_coupling_size_MHz": 7.81, "highest_NQR_line_MHz": 2.29}, "Mo3": {"Vzz_1e21_V_per_m2": -3.54, "asymmetry": 0.78, "isotope": "95Mo", "quadrupole_coupling_size_MHz": 1.88, "highest_NQR_line_MHz": 0.517}, "Mo4": {"Vzz_1e21_V_per_m2": -4.78, "asymmetry": 0.79, "isotope": "95Mo", "quadrupole_coupling_size_MHz": 2.54, "highest_NQR_line_MHz": 0.696}, "P1": {"Vzz_1e21_V_per_m2": -4.03, "asymmetry": 0.29}, "P2": {"Vzz_1e21_V_per_m2": -3.8, "asymmetry": 0.79}, "P3": {"Vzz_1e21_V_per_m2": 3.42, "asymmetry": 1.0}, "P4": {"Vzz_1e21_V_per_m2": -2.5, "asymmetry": 0.66}, "P5": {"Vzz_1e21_V_per_m2": 2.1, "asymmetry": 0.9}, "O1": {"Vzz_1e21_V_per_m2": 10.5, "asymmetry": 0.5, "Vzz_axis": "towards a neighbouring P", "isotope": "17O", "quadrupole_coupling_size_MHz": 6.52, "highest_NQR_line_MHz": 1.87}, "O2": {"Vzz_1e21_V_per_m2": 9.23, "asymmetry": 0.11, "Vzz_axis": "towards a neighbouring P", "isotope": "17O", "quadrupole_coupling_size_MHz": 5.71, "highest_NQR_line_MHz": 1.71}, "O3": {"Vzz_1e21_V_per_m2": 10.5, "asymmetry": 0.18, "Vzz_axis": "towards a neighbouring P", "isotope": "17O", "quadrupole_coupling_size_MHz": 6.52, "highest_NQR_line_MHz": 1.94}, "O4": {"Vzz_1e21_V_per_m2": 10.5, "asymmetry": 0.3, "Vzz_axis": "towards a neighbouring P", "isotope": "17O", "quadrupole_coupling_size_MHz": 6.48, "highest_NQR_line_MHz": 1.91}, "O5": {"Vzz_1e21_V_per_m2": 10.8, "asymmetry": 0.24, "Vzz_axis": "towards a neighbouring P", "isotope": "17O", "quadrupole_coupling_size_MHz": 6.71, "highest_NQR_line_MHz": 1.99}, "O6": {"Vzz_1e21_V_per_m2": 9.48, "asymmetry": 0.12, "Vzz_axis": "towards a neighbouring P", "isotope": "17O", "quadrupole_coupling_size_MHz": 5.87, "highest_NQR_line_MHz": 1.76}, "O7": {"Vzz_1e21_V_per_m2": 9.23, "asymmetry": 0.42, "Vzz_axis": "at 14° to its shortest bond (to P)", "isotope": "17O", "quadrupole_coupling_size_MHz": 5.72, "highest_NQR_line_MHz": 1.66}, "O8": {"Vzz_1e21_V_per_m2": 9.71, "asymmetry": 0.34, "Vzz_axis": "at 12° to its shortest bond (to P)", "isotope": "17O", "quadrupole_coupling_size_MHz": 6.01, "highest_NQR_line_MHz": 1.76}, "O9": {"Vzz_1e21_V_per_m2": 10.5, "asymmetry": 0.17, "Vzz_axis": "towards a neighbouring P", "isotope": "17O", "quadrupole_coupling_size_MHz": 6.53, "highest_NQR_line_MHz": 1.95}, "O10": {"Vzz_1e21_V_per_m2": 9.36, "asymmetry": 0.07, "Vzz_axis": "towards a neighbouring P", "isotope": "17O", "quadrupole_coupling_size_MHz": 5.79, "highest_NQR_line_MHz": 1.74}, "O11": {"Vzz_1e21_V_per_m2": 10.3, "asymmetry": 0.35, "Vzz_axis": "towards a neighbouring P", "isotope": "17O", "quadrupole_coupling_size_MHz": 6.37, "highest_NQR_line_MHz": 1.87}, "O12": {"Vzz_1e21_V_per_m2": 10.7, "asymmetry": 0.25, "Vzz_axis": "towards a neighbouring P", "isotope": "17O", "quadrupole_coupling_size_MHz": 6.64, "highest_NQR_line_MHz": 1.97}, "O13": {"Vzz_1e21_V_per_m2": 9.22, "asymmetry": 0.08, "Vzz_axis": "towards a neighbouring P", "isotope": "17O", "quadrupole_coupling_size_MHz": 5.71, "highest_NQR_line_MHz": 1.71}, "O14": {"Vzz_1e21_V_per_m2": 10.4, "asymmetry": 0.18, "Vzz_axis": "towards a neighbouring P", "isotope": "17O", "quadrupole_coupling_size_MHz": 6.45, "highest_NQR_line_MHz": 1.92}, "O15": {"Vzz_1e21_V_per_m2": -5.89, "asymmetry": 0.1, "Vzz_axis": "towards a neighbouring Mo", "isotope": "17O", "quadrupole_coupling_size_MHz": 3.65, "highest_NQR_line_MHz": 1.09}, "O16": {"Vzz_1e21_V_per_m2": 9.67, "asymmetry": 0.28, "Vzz_axis": "at 13° to its shortest bond (to P)", "isotope": "17O", "quadrupole_coupling_size_MHz": 5.99, "highest_NQR_line_MHz": 1.77}, "O17": {"Vzz_1e21_V_per_m2": -4.64, "asymmetry": 0.08, "Vzz_axis": "towards a neighbouring Mo", "isotope": "17O", "quadrupole_coupling_size_MHz": 2.87, "highest_NQR_line_MHz": 0.86}, "O18": {"Vzz_1e21_V_per_m2": 10.3, "asymmetry": 0.17, "Vzz_axis": "towards a neighbouring P", "isotope": "17O", "quadrupole_coupling_size_MHz": 6.36, "highest_NQR_line_MHz": 1.9}, "O19": {"Vzz_1e21_V_per_m2": 10.1, "asymmetry": 0.05, "Vzz_axis": "at 14° to its shortest bond (to P)", "isotope": "17O", "quadrupole_coupling_size_MHz": 6.28, "highest_NQR_line_MHz": 1.88}, "O20": {"Vzz_1e21_V_per_m2": 10.5, "asymmetry": 0.18, "Vzz_axis": "towards a neighbouring P", "isotope": "17O", "quadrupole_coupling_size_MHz": 6.47, "highest_NQR_line_MHz": 1.93}, "O21": {"Vzz_1e21_V_per_m2": 10.3, "asymmetry": 0.18, "Vzz_axis": "towards a neighbouring P", "isotope": "17O", "quadrupole_coupling_size_MHz": 6.36, "highest_NQR_line_MHz": 1.9}, "O22": {"Vzz_1e21_V_per_m2": -4.75, "asymmetry": 0.14, "Vzz_axis": "towards a neighbouring Mo", "isotope": "17O", "quadrupole_coupling_size_MHz": 2.94, "highest_NQR_line_MHz": 0.878}, "O23": {"Vzz_1e21_V_per_m2": 10.0, "asymmetry": 0.17, "Vzz_axis": "at 13° to its shortest bond (to P)", "isotope": "17O", "quadrupole_coupling_size_MHz": 6.22, "highest_NQR_line_MHz": 1.85}, "O24": {"Vzz_1e21_V_per_m2": -6.02, "asymmetry": 0.2, "Vzz_axis": "towards a neighbouring Mo", "isotope": "17O", "quadrupole_coupling_size_MHz": 3.73, "highest_NQR_line_MHz": 1.11}}}, "structure": {"cell": {"a": 17.475, "b": 8.352, "c": 15.016, "beta": 119.52}, "sites": [["Mo", "4a", 0, 0.1854, 0], ["Mo", "4a", 0.0597, 0.3045, 0.3285], ["Mo", "4a", 0.2611, 0.3054, 0.8045], ["Mo", "4a", 0.3165, 0.1917, 0.1299], ["P", "4a", 0.1456, 0.3251, 0.9171], ["P", "4a", 0.1588, 0.0988, 0.5653], ["P", "4a", 0.1723, 0.3287, 0.2149], ["P", "4a", 0.4054, 0.0081, 0.8544], ["P", "4a", 0.4128, 0.4883, 0.7745], ["O", "4a", -0.002, 0.0955, 0.2936], ["O", "4a", 0.0676, 0.249, 0.9158], ["O", "4a", 0.0786, 0.0061, 0.0462], ["O", "4a", 0.0906, 0.3107, 0.1066], ["O", "4a", 0.128, 0.4941, 0.3906], ["O", "4a", 0.1354, 0.1962, 0.4705], ["O", "4a", 0.1475, 0.2452, 0.2913], ["O", "4a", 0.1704, 0.2394, 0.8456], ["O", "4a", 0.1816, 0.4939, 0.7375], ["O", "4a", 0.1848, 0.196, 0.6598], ["O", "4a", 0.2265, 0.3253, 0.0281], ["O", "4a", 0.2346, 0.0169, 0.0819], ["O", "4a", 0.2515, 0.2501, 0.2206], ["O", "4a", 0.3232, 0.0872, 0.8413], ["O", "4a", 0.3283, 0.3861, 0.9177], ["O", "4a", 0.3392, 0.3683, 0.742], ["O", "4a", 0.3682, 0.1378, 0.0672], ["O", "4a", 0.39, 0.0755, 0.255], ["O", "4a", 0.3891, 0.3817, 0.1922], ["O", "4a", 0.4284, 0.4271, 0.3733], ["O", "4a", 0.4337, 0.1208, 0.4383], ["O", "4a", 0.4447, 0.3645, 0.5596], ["O", "4a", 0.4819, 0.1266, 0.8849], ["O", "4a", 0.4919, 0.1164, 0.7146]], "relaxed_in": "r²SCAN+U (U = 2.7 eV on Mo)", "starting_structure": "a calculated one from the Materials Project"}, "ground_state": {"method": "r²SCAN+U", "program": "dft", "energy_above_hull_meV_per_atom": 5, "magnetic_order": "ferromagnetic", "kind_of_order_is_decided_in_this_method": false}, "notes_on_the_results": {"notes": ["By Löwdin's projections, O12's p orbital along the axis of Vzz holds 1.52 electrons, and the two across it 1.75 each on average; O5's p orbital along the axis of Vzz holds 1.52 electrons, and the two across it 1.75 each on average; O9's p orbital along the axis of Vzz holds 1.53 electrons, and the two across it 1.78 each on average. These counts move charge from anions to cations, so they compare only between sites with like neighbours, and to about 0.03 electron. In our tests such counts followed large changes of a gradient, but not always those of about 10%.", "Where the asymmetry is near 1, Vzz's sign and axis say little.", "The remaining notes are on the crystal's structure and ground state.", "The magnetic order is undecided, since the lowest states are too close to rank with confidence. The spins lie 8.2 Å or more apart and hardly couple, so they would be paramagnetic at all but the lowest temperatures.", "The electrons with a U may settle in several states, and this is the lowest that a search found in this cell."]}, "run_times": {"this_property": ["r²SCAN+U single point with electric field gradients (66 atoms, 48 k-points, spin-polarised): 4.2 min on 16 vCPUs (AMD EPYC).", "r²SCAN+U single point (66 atoms, 48 k-points, spin-polarised): 4.3 min on 16 vCPUs (AMD EPYC).", "Together these used 2.3 vCPU-hours."]}}